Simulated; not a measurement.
{"formula": "Rb3K4AgBr8", "space_group": "C2/m", "property": "spin–orbit splittings at the band edges", "method": {"name": "r²SCAN with spin–orbit coupling", "program": "dft", "known_error": "In our tests on 11 semiconductors with no atom heavier than tellurium, r²SCAN's split-off energies were typically 5% under the measured ones (in Carrier and Wei, arXiv:cond-mat/0403409), while its gaps are usually too narrow, and its spin splittings have had only one test against measurement (Sakano et al., arXiv:1205.3005)."}, "notes": ["The bands, and so the gap, were made self-consistent with spin–orbit coupling, with no atom moved.", "The crystal has an inversion, which with time reversal keeps every level twofold, so no band's spins are split.", "Coordinates of k are in the reciprocal axes of the conventional cell.", "The remaining notes are on the crystal's structure and ground state.", "r²SCAN+rVV10 puts Cu's and Ag's filled d levels too high, so such a compound's gap is typically 1 to 2 eV too narrow, and can close."], "structure": {"cell": {"a": 16.053, "b": 9.276, "c": 9.232, "beta": 124.9}, "sites": [["Rb", "2a", 0, 0, 0], ["Rb", "4e", 0.25, 0.25, 0], ["K", "2c", 0, 0, 0.5], ["K", "2d", 0, 0.5, 0.5], ["K", "4f", 0.25, 0.25, 0.5], ["Ag", "2b", 0, 0.5, 0], ["Br", "4i", 0.2508, 0, 0.742], ["Br", "4i", 0.2547, 0, 0.2641], ["Br", "8j", 0.0042, 0.2765, 0.2359]], "relaxed_in": "r²SCAN+rVV10", "starting_structure": "a calculated one from the Alexandria database"}, "values": {"r²SCAN_gap_without_the_coupling_eV": 3.44, "r²SCAN_gap_with_the_coupling_eV": 3.41, "valence_top_at": "zone-boundary point k = (1, 0, 0)", "conduction_bottom_at": "Γ", "valence_spin_splitting_meV": 0, "valence_spin_splitting_coefficient_α_eV_Å": 0, "conduction_spin_splitting_meV": 0, "conduction_spin_splitting_coefficient_α_eV_Å": 0}, "ground_state": {"method": "r²SCAN+rVV10", "program": "dft", "energy_above_hull_meV_per_atom": 44, "magnetic_order": "none"}, "notes_on_the_results": {"notes": ["Without the coupling, neither edge is a threefold level that lies clear of the other bands, so no split-off energy is given."]}, "run_times": {"this_property": ["r²SCAN single point (16 atoms, 16 k-points): 21 s on 4 vCPUs (Intel Xeon).", "r²SCAN single point (16 atoms, 4×4×4 k-mesh): 12 s on 16 vCPUs (Intel Xeon).", "r²SCAN single point with band energies, 2 runs (16 atoms, 16 k-points): 9 s (bands at 20 k-points) and 16 s (bands at 68 k-points) on 16 vCPUs (Intel Xeon).", "r²SCAN+SOC single point with band energies (16 atoms, 16 k-points, with a search for the band edges over many further k-points): 30 s on 16 vCPUs (Intel Xeon).", "Together these used 19 vCPU-minutes."]}}